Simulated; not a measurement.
{"formula": "Bi(IO3)3", "space_group": "P2_1/c", "property": "orbital make-up of the electronic states", "method": {"name": "r²SCAN, with Löwdin's projections of the states", "program": "our DFT code", "known_error": "In our tests on 61 crystals, our DFT code and VASP agreed within 0.05 eV on a centre and 1 point on a share nine times in ten, but another choice of orbitals often changes a share by 10 to 60% of itself, and typically moves a centre by 0.1 eV, or by 0.3 for an early metal's d and 0.7 for a metal's p."}, "notes": ["Our DFT code projects the states on free atoms' orbitals, made orthogonal by Löwdin's method, and our own script averages over energy, so counts and shares are approximate.", "A shell's centre is the mean energy of the middle 80% of its filled states, over all its element's atoms, and its marks are the means around their 10% and 90% points. Its count includes its share of the bonds, so a formally empty shell has one too.", "What a shell has below the lowest energy that is counted, as in the 2s bands of N, O and F, is left out, so its count can be short.", "Energies are from the valence-band top, and states are counted down to −12 eV, or −17 for Bi 6s. A shell may have gaps between its marks, so its centre is a mean and needn't be a level. Weight in a distant band can pull a mark far out, and the centre too.", "The shares of the highest filled and the lowest empty state are means over any states that are degenerate with them. Those within 0.3 eV can differ, since a flatter band nearby can outweigh that state.", "The rest of the states lies in shells that aren't named, such as most elements' outer s, or in no orbital, as between the atoms.", "These states are calculated without spin–orbit coupling, which would split Bi 6p and I 5p.", "The remaining notes are on the crystal's structure and ground state.", "With spin–orbit coupling a gap in r²SCAN is usually too narrow, so it needn't be nearer the real one than the gap without."], "caution": "The crystal's structure or ground state is in some doubt; see the notes after the results.", "values": {"filled_shells": {"Bi 6s": {"electrons_per_atom": 1.9, "centre_eV": -7.73, "lower_mark_eV": -10.7, "upper_mark_eV": -0.6}, "Bi 6p": {"electrons_per_atom": 1.2, "centre_eV": -3.97, "lower_mark_eV": -7.1, "upper_mark_eV": -1.7}, "I 5p": {"electrons_per_atom": 2.2, "centre_eV": -5.06, "lower_mark_eV": -7.3, "upper_mark_eV": -2.3}, "O 2p": {"electrons_per_atom": 4.9, "centre_eV": -2.38, "lower_mark_eV": -5.9, "upper_mark_eV": -0.7}}, "shares_within_0.3_eV_of_the_valence_band_top_percent": {"O 2p": 81, "Bi 6s": 10, "I 5p": 3, "the rest": 6}, "shares_within_0.3_eV_of_the_conduction_band_bottom_percent": {"I 5p": 49, "O 2p": 21, "Bi 6p": 14, "the rest": 16}, "shares_of_the_highest_filled_state_percent": {"O 2p": 78, "Bi 6s": 11, "I 5p": 4, "the rest": 6}, "shares_of_the_lowest_empty_state_percent": {"I 5p": 48, "O 2p": 17, "Bi 6p": 16, "the rest": 18}}, "structure": {"cell": {"a": 8.887, "b": 6.014, "c": 16.798, "beta": 114.71}, "sites": [["Bi", "4e", 0.1507, 0.2195, 0.1052], ["I", "4e", 0.071, 0.1845, 0.353], ["I", "4e", 0.3565, 0.6416, 0.5211], ["I", "4e", 0.4146, 0.5993, 0.8], ["O", "4e", 0.0611, 0.0539, 0.6991], ["O", "4e", 0.097, 0.6128, 0.6702], ["O", "4e", 0.1082, 0.1003, 0.4629], ["O", "4e", 0.1343, 0.608, 0.4912], ["O", "4e", 0.336, 0.5916, 0.8834], ["O", "4e", 0.3422, 0.1767, 0.2549], ["O", "4e", 0.357, 0.0791, 0.9455], ["O", "4e", 0.3717, 0.0076, 0.6362], ["O", "4e", 0.4028, 0.0255, 0.12]], "relaxed_in": "r²SCAN", "starting_structure": "a measured one from the Crystallography Open Database"}, "ground_state": {"method": "r²SCAN", "program": "our DFT code", "energy_above_hull_meV_per_atom": 0, "magnetic_order": "none"}, "notes_on_the_results": {"notes": ["The remaining notes are on the crystal's structure and ground state.", "The ground state's band edges weren't searched for again with spin–orbit coupling, so its gap with that may be too wide.", "Without spin–orbit coupling, a wide gap in r²SCAN of an oxide of Bi is typically within about 10% of the measured edge of absorption."]}, "run_times": {"this_property": ["Our DFT code, r²SCAN single point with density of states (52 atoms, 36 k-points, 252-point k-mesh for the density of states): 3.2 min on 16 vCPUs (AMD EPYC)."]}}